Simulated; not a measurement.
{"formula": "Sr5Al2Sb6", "space_group": "Pnma", "property": "point defect", "of": {"defect": "Sb vacancy", "site": ["Sb", "4c", 0.5018, 0.25, 0.9095]}, "method": {"name": "HSE06 supercell at one k-point, with the atoms held where r²SCAN+rVV10 left them after a search in PBEsol, and corrected for its size", "program": "VASP 6.6.1, with our DFT code for the band gap and the permittivities, and pydefect 0.10.1 for the correction"}, "notes": ["The remaining notes are on the crystal's structure and ground state.", "Without spin–orbit coupling, a narrow gap in r²SCAN+rVV10 of a compound of Sb, Te, Hg or Tl can be too wide as well as too narrow."], "caution": "Some of these results are doubtful; see the notes after them.", "structure": {"cell": {"a": 12.142, "b": 10.366, "c": 13.404}, "sites": [["Sr", "4c", 0.1618, 0.25, 0.1862], ["Sr", "8d", 0.0804, 0.0257, 0.763], ["Sr", "8d", 0.1688, 0.0212, 0.4648], ["Al", "4c", 0.3114, 0.25, 0.799], ["Al", "4c", 0.4216, 0.25, 0.5665], ["Sb", "4c", 0.1491, 0.25, 0.9359], ["Sb", "4c", 0.3549, 0.25, 0.3779], ["Sb", "4c", 0.4542, 0.25, 0.1213], ["Sb", "4c", 0.5018, 0.25, 0.9095], ["Sb", "8d", 0.1731, 0.5557, 0.1703]], "relaxed_in": "r²SCAN+rVV10", "starting_structure": "a calculated one from the Materials Project"}, "values": {"host_band_gap_eV": 1.29, "stable_charges": [1, -1], "further_charges_may_be_stable": true, "transition_levels": [{"charges": "+1/-1", "above_valence_band_eV": 1.23, "below_conduction_band_eV": 0.06}]}, "ground_state": {"method": "r²SCAN+rVV10", "program": "our DFT code", "energy_above_hull_meV_per_atom": 0, "magnetic_order": "none"}, "notes_on_the_results": {"notes": ["Charges from +3 to −1 were calculated, in a supercell of 52 atoms whose images lie 10.4 Å apart. There, at one mean-value k-point, away from Γ, VASP relaxed 19 defect structures with PBEsol, and then, with r²SCAN+rVV10, the best at each charge that the defect held. A relaxation stops, often at its first step in the second functional, once it is predicted to gain under 4 meV more in the first or 8 meV in the second, and that gain is counted. One that runs out of steps may have up to 50 meV left. The size correction (after Kumagai and Oba) uses a static permittivity of 16 to 21 by axis. Of three sites it is on the one that is lowest at a charge of +1, by 0.04 and 0.93 eV in PBEsol. Its other charges were started only there, and on another site its levels may differ. Of the five sites that Sb has, only three were calculated.", "VASP then ran HSE06 on four of the defect's structures and on the perfect cell, with the atoms held. Those are the states that were stable in r²SCAN or might become so, and the hybrid hasn't tested any other charge. The valence-band top is the perfect cell's highest level, moved by r²SCAN's step from its k-point to the true top, and the gap of 1.3 eV is HSE06's by our DFT code. These values leave out spin–orbit coupling, which narrows the ground state's gap by 0.07 eV.", "As the Fermi level rises through the gap, the defect's charge goes from +1 to −1. (+1/−1) lies 1.23 eV above the valence-band top and 0.06 eV below the conduction-band bottom. It takes more than one electron at once, but there the charge 0 lies 0.01 eV higher, so near that a negative U isn't shown.", "Counting from the valence-band top, the study from r²SCAN+rVV10's energies, in the same gap, has (+1/0) at 1.11 eV; (0/−1) at 1.18 eV. That study's energy at a charge of 0 isn't plain r²SCAN's, whose self-interaction tends to spread a carrier. The trapped electron's energy is taken from its orbital, as calculated in the same structure without that carrier. Not all of that study's levels are settled.", "At a charge of +1, one Sb atom nearby moves 2.5 Å, into the empty site (so that the vacancy is then on that atom's site), and then has 1 Al at 2.74 Å. At a charge of −1, its nearest Al (at first 2.75 Å away) moves about 0.35 Å inwards, and its nearest Sb (at first 2.90 Å away) moves about 0.4 Å inwards.", "At a charge of +1 the vacancy has moved from the site that is named to a neighbouring one, which may be of another kind. Only the nearest neighbours are listed, so longer bonds may be left out.", "The level (+1/−1) lies so near the conduction-band bottom that the charge −1 may not be stable.", "Another form of this crystal is 2 meV per atom lower, so this one may be unstable to a distortion that this supercell can't hold."], "on_the_method": {"known_error": "This sort of defect wasn't checked systematically, but donors' levels deeper than 0.1 eV were 0.3 eV from measured ones on average, and anion vacancies' 0.5 eV."}}, "run_times": {"this_property": ["Our DFT code, r²SCAN single point, 2 runs (52 atoms): 15 s (8 k-points) and 30 s (24 k-points) on 16 vCPUs (AMD EPYC).", "Our DFT code, r²SCAN single point with band energies, 4 runs (52 atoms): from 29 s (3×3×3 k-mesh, bands at 4 k-points) to 73 s (8 k-points, bands at 43 k-points) on 16 vCPUs (AMD EPYC), summing to 3.2 min.", "Our DFT code, HSE06 single point with band energies (52 atoms, 4 k-points, bands at 2 k-points): 38 min on 32 vCPUs (AMD EPYC).", "Our DFT code, r²SCAN DFPT Γ-point phonons, permittivity and Born charges with their ground state (52 atoms, 3×3×3 k-mesh, further k-points of its own for the field's response): 17 min on 16 vCPUs (AMD EPYC).", "pydefect, finite-size charge corrections, 25 runs: 2 to 4 s each on 4 vCPUs (AMD EPYC), summing to 60 s.", "Its runs, timed or not, include those on the perfect crystal, and the semilocal search for the defect's structures."]}}